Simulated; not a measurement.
{"formula": "SrCuZnGa2", "space_group": "I-4m2", "property": "plasma frequency and Fermi velocity", "method": {"name": "r²SCAN", "program": "The DFT code and BoltzTraP2 26.3.1", "known_error": "In our tests on 28 metals, its plasma frequencies missed the measured ones by 13% in the median and were mostly too high, most of all in the magnets Fe and FeSn, at 1.7 and 2.6 times the measured."}, "notes": ["BoltzTraP2 interpolated the bands from 180 irreducible k-points. The sums over the Fermi surface are at 300 K, without spin–orbit coupling. The plasma frequency is Drude's, unscreened. All electrons are taken to have one mean free path λ, which isn't calculated. Correlations that make electrons heavier are left out."], "structure": {"cell": {"a": 4.346, "c": 10.342}, "sites": [["Sr", "2a", 0, 0, 0], ["Cu", "2c", 0, 0.5, 0.25], ["Zn", "2d", 0, 0.5, 0.75], ["Ga", "4e", 0, 0, 0.3727]], "relaxed_in": "r²SCAN", "starting_structure": "a calculated one from the Alexandria database"}, "values": {"plasma_frequency_eV": 5.79, "rms_fermi_velocity_1e5_m_per_s": 7.61, "resistivity_times_mean_free_path_1e-16_ohm_m2": 11.9, "lowest_plasma_frequency_eV": 5.63, "highest_plasma_frequency_eV": 6.08, "resistivity_times_mean_free_path_along_best_axis_1e-16_ohm_m2": 11.7, "resistivity_times_mean_free_path_along_worst_axis_1e-16_ohm_m2": 12.5}, "ground_state": {"method": "r²SCAN", "program": "dft", "energy_above_hull_meV_per_atom": 48, "magnetic_order": "none"}, "notes_on_the_results": {"notes": ["The plasma frequency is 5.63 eV in the ab plane and 6.08 along c, with a root mean square of 5.79. On their own k-mesh, these sums have 0.43 states per eV and atom at the Fermi level.", "The resistivity times λ is 11.7 × 10⁻¹⁶ Ω m² in the ab plane and 12.5 along c, with a harmonic mean of 11.9."]}, "run_times": {"this_property": ["r²SCAN single point with band energies, 3 runs (5 atoms, 512 k-points): from 14 s (bands at 89 k-points) to 25 s (bands at 320 k-points) on 4 vCPUs (AMD EPYC), summing to 57 s.", "BoltzTraP2, band interpolation and Boltzmann transport, 2 runs (5 atoms, 4 bands): 12 s (89 irreducible k-points) and 12 s (180 irreducible k-points) on 4 vCPUs (AMD EPYC).", "Together these used 5.4 vCPU-minutes."]}}